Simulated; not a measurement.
{"subject": "Segregation of Si in place of Ni to the Σ5 (310)[001] symmetric tilt boundary of NiAl (CsCl type)", "series": ["Guests in place of Ni at the Σ5 (310)[001] symmetric tilt boundary of NiAl (CsCl type), in which the guest changes", "Si in place of Ni at the grain boundaries of NiAl (CsCl type), in which the boundary changes"], "method": "Plane-wave PAW r²SCAN, at a cutoff of 480 eV, with no spin–orbit coupling, zero-point energy or entropy. The periodic cell has 168 sites and one guest for every 0.78 nm² of the boundary, 8.6 Å from its images. Its size is fixed, and its second boundary, whose atoms are held, is 13.1 Å away. The learned potential PET-MAD proposed forms at the boundary from 33 starts. r²SCAN relaxed 4 of those forms, mostly the likeliest to be lowest. The perfect crystal, in a cell of 128 sites, was searched likewise. Throughout, the perfect crystal included, the guest replaces one Ni atom. It may prefer another sort of site, which isn't compared here. A guest beside a vacancy wasn't tried, and a large one may lie lower there. Relaxations ran to 0.015 eV/Å, looser than the program's default, on 5 k-points with a Gaussian smearing of 0.25 eV. Each energy is a single point on 28 k-points, at a smearing of 0.15 eV, with a search for lower electronic states, extrapolated to no smearing. In those the program solves a few k-points and interpolates to the rest, which isn't its default, and the search's trials take a coarser mesh. The other cells' meshes are about as dense. The other methods are such single points on r²SCAN's lowest structures, scaled to their own volume of NiAl: PBEsol (360 eV, lengths × 0.9993) and RPBE (360 eV, lengths × 1.0186). Neighbours are an element's atoms up to 1.25 times as far as its nearest. A Bader charge is left out where the program warned that the basins are ill-defined. A segregation energy is a form's energy less that of the guest's lowest form in the perfect crystal, so a negative one means that the boundary binds it. Whether the guest would dissolve or precipitate isn't tested.", "known_errors": "In our tests on 6 cases in conducting compounds, twice the area moved the lowest segregation energy by 0.03 eV on average (3% of the mean size, and at most 0.05 eV), and the change in the work of separation by 0.02 eV on average (2% of the mean size, and at most 0.03 eV). Harder searches on other potentials found a form over 0.05 eV lower, in the bulk or at the boundary, in 1 of 20 random cases, and on the faces in 1 of 20. The wider cells were of NiAl, RuAl and TiN, the searches were in those, ZrN and TaN, and neither had a silicide or an antisite.", "lab_check": "Too few measurements could be compared to pass or fail our segregation energies in conducting compounds. Against the only one, a loosely measured free energy in NiAl, r²SCAN bound the guest too strongly, by 438% of the measured size.", "clean_boundary": {"method": "r²SCAN", "crystal": "CsCl type", "sigma": 5, "disorientation_deg": 36.87, "energy_J_m2": 1.22, "excess_volume_A": 0.39, "work_of_separation_J_m2": 3.52, "roomiest_hole_radius_A": 2.18, "roomiest_hole_radius_in_the_bulk_A": 1.6, "repeat_in_coincidence_cells": 1, "found_by": "A search of 664 trials on interatomic potentials, ranked by the learned PET-MAD, varied the grains' slide, the boundary's number of atoms and its repeat, at the crystal's composition. r²SCAN relaxed the lowest candidates, and this is the lowest of those that ended soundly, or the simplest that ties with it."}, "in_the_perfect_crystal": [{"form": "in place of Ni", "r²SCAN": {"site_without_the_guest": {"neighbours": "8 Al at a mean 2.48 Å and 6 Ni at a mean 2.86 Å", "Voronoi_volume_A3": 11.7}, "guest_to_neighbours_A": {"Al": [2.57, 2.57, 2.57, 2.57, 2.57, 2.57, 2.57, 2.57], "Ni": [2.82, 2.82, 2.82, 2.83, 2.83, 2.83]}, "guest_Voronoi_volume_A3": 12.6, "largest_move_of_the_host_A": 0.1, "guest_Bader_charge_e": -1.78}}], "at_the_boundary": [{"form": "off its site, 0.2 Å from the plane, with one Ni site left empty 1.8 Å away", "such_places_per_nm2": 7.71, "r²SCAN": {"site_without_the_guest": {"neighbours": "5 Ni at a mean 2.71 Å and 6 Al at a mean 2.48 Å", "Voronoi_volume_A3": 12.6}, "guest_off_that_site_A": 1.75, "guest_to_neighbours_A": {"Ni": [2.16, 2.23, 2.33, 2.34, 2.51], "Al": [2.37, 2.48, 2.71]}, "guest_Voronoi_volume_A3": 12.5, "largest_move_of_the_host_A": 0.39, "segregation_energy_eV": -1.57}}, {"form": "off its site, on the plane, with one Ni site (the roomiest) left empty 2.3 Å away", "such_places_per_nm2": 3.86, "r²SCAN": {"site_without_the_guest": {"neighbours": "8 Al at a mean 2.55 Å and 6 Ni at a mean 3.01 Å", "Voronoi_volume_A3": 13.4}, "guest_off_that_site_A": 2.32, "guest_to_neighbours_A": {"Ni": [2.2, 2.2, 2.26, 2.26, 2.31], "Al": [2.39, 2.39, 2.77]}, "guest_Voronoi_volume_A3": 12.1, "largest_move_of_the_host_A": 0.35, "segregation_energy_eV": -1.19}}, {"form": "in place of Ni, 2.0 Å from the plane", "such_places_per_nm2": 7.71, "r²SCAN": {"site_without_the_guest": {"neighbours": "8 Al at a mean 2.51 Å and 5 Ni at a mean 2.86 Å", "Voronoi_volume_A3": 12.3}, "guest_to_neighbours_A": {"Ni": [2.38, 2.77, 2.81, 2.83], "Al": [2.55, 2.55, 2.58, 2.58, 2.67, 2.67, 2.69, 2.7]}, "guest_Voronoi_volume_A3": 13.2, "largest_move_of_the_host_A": 0.26, "segregation_energy_eV": -0.36}}, {"form": "in place of Ni, 3.0 Å from the plane (the tightest site)", "such_places_per_nm2": 7.71, "r²SCAN": {"site_without_the_guest": {"neighbours": "8 Al at a mean 2.47 Å and 6 Ni at a mean 2.89 Å", "Voronoi_volume_A3": 11.7}, "guest_to_neighbours_A": {"Ni": [2.42, 2.74, 2.79, 2.8], "Al": [2.5, 2.5, 2.55, 2.55, 2.64, 2.64, 2.64, 2.64]}, "guest_Voronoi_volume_A3": 12.5, "largest_move_of_the_host_A": 0.19, "segregation_energy_eV": -0.15}}], "lowest_form": {"segregation_energy_eV": {"r²SCAN": -1.57, "PBEsol": -1.48, "RPBE": -1.38}, "agreement": "The methods agree on the sign. In r²SCAN, PBEsol and RPBE the boundary binds the guest. They span 0.19 eV, or 12% of the largest."}, "cohesion": {"method": "The cell is parted at the weakest cut that was found for the clean boundary (others may be as weak) by 13 Å of vacuum, with a dipole correction, and relaxed. The change in the work of separation is the guest's energy on the faces less that in its lowest form at the boundary (Rice and Wang's measure), so a positive one strengthens it and a negative one embrittles it. This is ideal brittle parting, with no plasticity, and it matters only as far as the guest gathers there. r²SCAN relaxed 3 of the potential's forms on the faces.", "lab_check": "Too few measurements could be compared to pass or fail our changes to cohesion in conducting compounds. r²SCAN had the right sign for 0 of 2 guests that mechanical tests find to strengthen NiAl's boundaries, or for 2 of 2 with the guest left where the cut finds it. No other compound was checked.", "doubts": ["Some of these results are doubtful; see the notes after them."], "with_the_guest_in_its_lowest_form_on_or_just_under_either_face": {"form": "in place of Ni, in the outermost plane of a face that ends in Ni", "r²SCAN": {"site_without_the_guest": {"neighbours": "4 Al at a mean 2.38 Å and 3 Ni at a mean 2.83 Å"}, "guest_to_neighbours_A": {"Ni": [2.44, 2.44, 2.8], "Al": [2.57, 2.57, 2.59, 2.59]}, "largest_move_of_the_host_A": 0.44, "guest_Bader_charge_e": -1.04, "change_in_work_function_eV": 0.03, "segregation_energy_eV": -2.74}, "change_in_work_of_separation_eV_per_guest": {"r²SCAN": -1.17, "PBEsol": -1.1, "RPBE": -0.94}, "at_this_coverage": {"r²SCAN": {"J_m2": -0.24, "percent_of_the_clean_work": -6.8}}, "agreement": "The methods agree on the sign. In r²SCAN, PBEsol and RPBE it lowers the work of separation of the boundary. They span 0.23 eV, or 20% of the largest."}, "with_the_guest_left_where_that_cut_finds_it": "the same form", "notes_on_the_results": {"doubts": ["In r²SCAN, on the faces, the cell without the guest is magnetic, which may be an artefact."]}}, "structure": {"about": "The lowest form at the boundary, relaxed in r²SCAN, in Å, from the guest outwards. The boundary is normal to z.", "cell": [[8.591, 0.0, 0.0], [0.0, 9.056, 0.0], [0.0, 0.0, 26.144]], "atoms": "Si 0.00 0.00 0.00; Ni 1.22 1.03 1.45; Ni -1.80 0.77 -1.07; Ni 1.09 -2.06 0.07; Ni -1.68 0.87 1.38; Al -0.34 -1.16 -2.04; Al -0.26 -1.02 2.25; Ni -1.65 -1.89 0.17; Al -0.26 2.69 0.16; Al -0.26 1.62 -2.71; Al 2.53 -1.01 -1.72; Al 2.58 -0.97 2.01; Al -0.28 1.76 3.14; Al 2.59 2.65 0.15; Al -3.18 -1.09 -1.78; Ni 1.17 -0.18 -3.69; Al -3.15 -0.97 2.04; Al -0.33 -3.74 -1.14; Al -0.27 -3.67 1.45; Al 2.53 1.64 -2.68; Ni -1.77 -0.14 -3.66; Al -3.13 2.64 0.17; Ni 1.21 -0.07 3.95; Ni 1.12 3.49 -1.90; Ni 1.17 -2.86 -2.87; Ni -1.71 3.41 -1.85; Ni 4.08 0.80 -1.01; Ni -1.74 -0.08 3.95; Ni 1.17 3.53 2.21; Ni 4.02 0.91 1.37; Ni 1.19 -2.78 3.17; Ni -1.70 3.52 2.17; Ni -1.78 -2.89 -2.91; Ni 4.01 -1.97 0.13; Al 2.65 1.78 3.16; Ni -1.72 -2.77 3.17; Al -3.18 1.68 -2.80; Al 2.58 -3.74 -1.13; Al 2.59 -3.67 1.43; Al -3.14 1.76 3.11; Al -3.12 -3.65 1.42; Al -3.16 -3.75 -1.13; Al -0.30 -1.96 -4.65; Al -0.27 -1.87 4.93; Ni 1.14 2.53 -4.54; Ni 3.96 -0.15 -3.60; Ni -1.72 2.55 -4.57; Al -0.30 0.74 -5.46; Ni 3.97 3.41 -1.84; Ni 4.03 -0.10 3.93; Al 2.58 -1.95 -4.63; Ni 4.00 -2.84 -2.85; Ni 1.16 2.64 4.93; Al -0.30 4.37 -3.72; Ni 4.02 -2.74 3.13; Ni 4.04 3.54 2.17; Al -0.27 0.81 5.78; Ni -1.72 2.65 4.93; Al 2.60 -1.87 4.93; Al -3.18 -1.93 -4.63; Al -0.28 4.46 4.04; Al 2.57 0.75 -5.47; Al -3.14 -1.87 4.93; Al 2.57 4.37 -3.72; Al -3.18 0.75 -5.47; Al 2.60 0.81 5.79; Al -3.18 4.35 -3.71; Al 2.61 4.46 4.04; Ni 3.97 2.55 -4.57; Ni 1.14 -1.04 -6.42; Al -3.14 0.81 5.79; Ni -1.74 -1.03 -6.41; Al -3.14 4.46 4.02; Ni 1.14 -3.75 -5.54; Ni 1.16 -0.98 6.72; Ni 4.04 2.66 4.94; Ni -1.74 -3.76 -5.54; Ni -1.71 -0.98 6.72; Ni 1.16 -3.68 5.86; Ni -1.71 -3.68 5.86; Al -0.29 3.48 -6.38; Ni 1.13 1.67 -7.26; Al -0.28 3.55 6.72; Ni 3.99 -1.04 -6.43; Ni -1.73 1.67 -7.26; Al 2.56 3.48 -6.38; Ni 4.00 -3.76 -5.55; Ni 1.15 1.72 7.58; Al -0.30 -2.83 -7.33; Ni 4.02 -0.99 6.73; Al -3.17 3.47 -6.38; Ni -1.71 1.72 7.58; Ni 4.02 -3.68 5.86; Al 2.59 3.55 6.73; Al -0.28 -2.77 7.66; Al -0.30 -0.13 -8.19; Al -3.14 3.55 6.73; Al 2.57 -2.83 -7.34; Ni 4.00 1.67 -7.26; Al -3.16 -2.83 -7.34; Al -0.28 -0.09 8.51; Al 2.59 -2.78 7.66; Al 2.57 -0.13 -8.20; Al -3.14 -2.78 7.66; Ni 4.02 1.72 7.59; Al -3.16 -0.13 -8.20; Al 2.58 -0.09 8.52; Al -3.14 -0.10 8.51; Ni 1.13 4.41 -8.18; Ni 1.14 -1.90 -9.16; Al -0.30 2.61 -9.07; Ni -1.73 4.41 -8.18; Ni -1.73 -1.90 -9.18; Ni 1.15 4.46 8.52; Ni 1.15 -1.87 9.50; Al -0.28 2.63 9.40; Ni -1.71 4.46 8.53; Al 2.57 2.61 -9.07; Ni -1.71 -1.87 9.51; Al -3.16 2.61 -9.07; Ni 1.14 0.76 -9.95; Al 2.58 2.63 9.40; Ni 4.00 4.41 -8.19; Ni -1.72 0.76 -9.95; Ni 4.00 -1.90 -9.18; Al -3.14 2.63 9.40; Ni 1.15 0.77 10.28; Ni 4.02 4.46 8.53; Ni -1.72 0.78 10.28; Ni 4.01 -1.87 9.51; Al -0.29 -3.73 -10.00; Ni 4.00 0.76 -9.95; Al 2.57 -3.73 -10.00; Al -0.28 -3.71 10.33; Ni 4.01 0.78 10.28; Al -0.29 -1.00 -11.05; Al -3.16 -3.73 -10.00; Al 2.58 -3.71 10.33; Al 2.57 -1.00 -11.05; Al -3.15 -3.71 10.33; Al -0.29 -1.00 11.39; Ni 1.14 3.57 -10.90; Al -3.15 -1.00 -11.05; Ni -1.72 3.57 -10.90; Al 2.57 -1.00 11.39; Al -0.29 1.71 -11.63; Ni 1.14 3.58 11.24; Al -3.15 -1.00 11.39; Ni -1.72 3.58 11.24; Al 2.57 1.71 -11.63; Al -0.29 1.71 11.96; Ni 1.14 -2.86 -11.73; Ni 4.00 3.57 -10.90; Al -3.15 1.71 -11.63; Ni -1.72 -2.86 -11.73; Al 2.57 1.71 11.96; Ni 1.14 -2.86 12.06; Ni 4.01 3.58 11.24; Al -3.15 1.71 11.96; Ni -1.72 -2.86 12.06; Ni 4.01 -2.86 -11.73; Ni 1.14 0.01 -12.91; Ni -1.72 0.01 -12.91; Ni 4.01 -2.86 12.06; Ni 4.01 0.01 -12.91; Al -0.29 4.40 -12.91; Al 2.57 4.40 -12.91; Al -3.15 4.40 -12.91"}, "run_times": ["relaxations with the learned potential PET-MAD, which propose the guest's sites, 3 runs (128 to 168 atoms): 67 to 200 s each on 16 vCPUs (AMD EPYC).", "r²SCAN relaxation, 8 runs (128 to 168 atoms): 86 to 298 s each on 8 vCPUs (AMD EPYC).", "r²SCAN single point, with a search for lower electronic states, in the DFT code, 6 runs (128 to 168 atoms): 30 to 44 s each on one H200.", "r²SCAN single point, with a search for lower electronic states, in the DFT code (128 atoms): 261 s on 16 vCPUs (AMD EPYC).", "PBEsol stresses of the perfect crystal, for its lattice, in the DFT code (2 atoms): 5 s on 16 vCPUs (AMD EPYC).", "PBEsol single point, with a search for lower electronic states, in the DFT code, 5 runs (128 to 168 atoms): 20 to 35 s each on one H200.", "PBEsol single point, with a search for lower electronic states, in the DFT code (128 atoms): 56 s on 16 vCPUs (AMD EPYC).", "RPBE stresses of the perfect crystal, for its lattice, in the DFT code (2 atoms): 7 s on 16 vCPUs (AMD EPYC).", "RPBE single point, with a search for lower electronic states, in the DFT code, 4 runs (128 to 168 atoms): 21 to 38 s each on one H200.", "RPBE single point, with a search for lower electronic states, in the DFT code (128 atoms): 88 s on 16 vCPUs (AMD EPYC).", "r²SCAN relaxation, 3 runs (168 atoms): 24 to 34 s each on one H200.", "r²SCAN relaxation, 2 runs (168 atoms): 29 to 33 s each on one H100.", "r²SCAN single point, with a search for lower electronic states, in the DFT code, 2 runs (168 atoms): 71 to 107 s each on one H100.", "RPBE single point, with a search for lower electronic states, in the DFT code (168 atoms): 32 s on one H100."]}